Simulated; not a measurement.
{"formula": "AcBi3S6", "space_group": "P2_1/m", "property": "self-trapping of a carrier as a small polaron", "of": {"carrier": "electron"}, "method": {"name": "r²SCAN+rVV10 supercell at one k-point, searched from several distortions in PBEsol, with the carrier's self-interaction avoided by taking its energy from an orbital of the distorted, neutral cell and its forces from a run with a twentieth of it", "program": "VASP 6.6.1, with our DFT code for the permittivities", "known_error": "In 34 cases in oxides and halides, of which only three were free holes, it agreed with measurement on whether a carrier traps itself."}, "notes": ["A starting distortion around a single atom was calculated for Bi, and for no other element.", "Only a few of the crystal's bonds and sites were distorted, so a trap elsewhere isn't ruled out.", "The values leave out spin–orbit coupling.", "The remaining notes are on the crystal's structure and ground state.", "Without spin–orbit coupling, the gap in r²SCAN+rVV10 of a compound of Pb, Bi or Po can be far wider than the real one, as it is in PbTe and Bi₂Te₃.", "With spin–orbit coupling a gap in r²SCAN+rVV10 is usually too narrow, so it needn't be nearer the real one than the gap without."], "values": {"trapping_energy_eV": 0.0}, "structure": {"cell": {"a": 11.604, "b": 4.088, "c": 11.766, "beta": 107.63}, "sites": [["Bi", "2e", 0.0551, 0.25, 0.1645], ["Bi", "2e", 0.3445, 0.25, 0.9042], ["Bi", "2e", 0.814, 0.25, 0.5206], ["Ac", "2e", 0.4545, 0.25, 0.3059], ["S", "2e", 0.0256, 0.25, 0.3835], ["S", "2e", 0.0996, 0.25, 0.9259], ["S", "2e", 0.3816, 0.25, 0.5353], ["S", "2e", 0.5745, 0.25, 0.8969], ["S", "2e", 0.6994, 0.25, 0.2486], ["S", "2e", 0.7572, 0.25, 0.7247]], "relaxed_in": "r²SCAN+rVV10", "starting_structure": "a calculated one from the Open Quantum Materials Database"}, "ground_state": {"method": "r²SCAN+rVV10", "program": "our DFT code", "energy_above_hull_meV_per_atom": 0, "magnetic_order": "none"}, "notes_on_the_results": {"notes": ["The supercell has 60 atoms, and its images lie 11.6 Å apart. In that cell, at one mean-value k-point, away from Γ, VASP relaxed five starting distortions with PBEsol, in which none bound the electron, and then the likeliest of them with r²SCAN+rVV10. In r²SCAN+rVV10, at that k-point, the undistorted cell's lowest empty orbital is 73% on Bi and 23% on S, counting only what lies within spheres about the atoms, which would miss much of it if it is s-like.", "No self-trapped electron was found. From the likeliest starting structure it spread too far to count as localised in both functionals, even when the forces that it exerts on the atoms were artificially increased. So the trapping energy is given as 0. A large polaron, wider than the cell, isn't ruled out."]}, "run_times": {"this_property": ["Our DFT code, r²SCAN single point, 2 runs (20 atoms): 63 s (18 k-points) and 72 s (84 k-points) on 4 vCPUs (Intel Xeon).", "Our DFT code, r²SCAN single point with band energies, 3 runs (20 atoms, 18 k-points): from 47 s (bands at 35 k-points) to 75 s (bands at 67 k-points) on 4 vCPUs (Intel Xeon), summing to 3.2 min.", "Our DFT code, r²SCAN DFPT Γ-point phonons, permittivity and Born charges with their ground state (20 atoms, 36 k-points, 144-point k-mesh for the field's response in a reduced basis): 36 min on 16 vCPUs (Intel Xeon).", "Our DFT code, r²SCAN DFPT permittivity and Born charges with their ground state (20 atoms, 120 k-points, 384-point k-mesh for the field's response in a reduced basis): 20 min on 16 vCPUs (Intel Xeon)."]}}